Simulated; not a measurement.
{"material": "amorphous SiO₂/largely crystalline HfO₂ with an oxide layer of 75% Li and 25% Ca", "family": "dipole layers between amorphous silica and largely crystalline hafnia", "design": {"dopant": "Li", "codopant": "Ca", "share": 25}, "added_cations_1e14_per_cm2": {"Ca": 1.81, "Li": 5.44}, "method": "Learned potentials made this structure. NEP89 quenched the two films, and PET-MAD relaxed them, and then, with every mass set to 25 u, melted the middle of the stack at 5000 K, held it at 3200 K for 4.5 ps, cooled it to 1400 K in 9 ps and then to 100 K, and relaxed it. r²SCAN at 500 eV (PAW, Γ point, dipole correction) then relaxed it for up to 12 steps, towards 0.12 eV/Å. Atoms tagged 0 stayed where the potentials put them, and those tagged 2 moved as one body. The undoped stacks' and crystalline oxides' values were calculated beforehand in the DFT code, with the same PAW files. A threshold shift is the vacuum step of a blank, which is the same stack with a layer of HfO₂, less this stack's.", "check_against_measurements": "This method missed its check: for six elements, differences between mean shifts were 0.32 V off, where 0.25 was allowed and predicting no change gives 0.44. That supports a large change's direction, and not its size. The other quantities are unchecked. No measured shift was compared for Ca. No measured shift was compared for Li.", "limits": "There is no silicon channel, gate metal or fixed charge, and the layer was put at the interface by hand. The potentials have no explicit long-range electrostatics. PET-MAD's energies favour large dipoles more than r²SCAN's do, so it probably exaggerates differences between layers. The slab's free faces can set its gap. The melt's height is fixed by an assumed volume for each oxide, which the added thickness mostly repeats.", "note": "This is one small glass. Its step scatters from glass to glass by 0.6 to 1.2 V, depending on the layer, so only the mean of many is a prediction. A state's shares are as the DFT code divides it among the atoms, and another division would give other shares.", "zero_of_the_shifts": "The blank only adds HfO₂ to HfO₂, which should shift nothing, yet its vacuum step lies 0.26 ± 0.05 V from that of the stack with no layer, for an unknown cause. So the zero of these shifts is unsure by about that much, and those from the blank were mostly more negative than the measured ones.", "threshold_shift_of_all_cells_V": {"mean": -0.872, "standard_error": 0.086, "cells": 127, "mean_from_the_stack_with_no_layer": -0.613}, "r2SCAN": {"vacuum_step_hafnia_less_silica_eV": -2.577, "slab_gap_eV": 3.325, "highest_filled_state_shares": {"O": 0.95, "Si": 0.03, "Hf": 0.01, "Li": 0.01, "Ca": 0.0}, "lowest_empty_state_shares": {"O": 0.4, "Si": 0.0, "Hf": 0.6, "Li": 0.0, "Ca": 0.0}, "threshold_shift_V": 0.192, "largest_force_left_eV_per_angstrom": 0.087, "dopants": {"Ca": {"effective_coordination_number": 5.45, "oxygen_bond_angstrom": 2.385, "share_of_its_oxygens_on_Si": 0.27, "share_of_its_oxygens_on_Hf": 0.91}, "Li": {"effective_coordination_number": 2.78, "oxygen_bond_angstrom": 1.948, "share_of_its_oxygens_on_Si": 0.88, "share_of_its_oxygens_on_Hf": 0.69}}, "Si_O_Si_bridges": 40, "oxygens_on_one_Si": 16, "O_O_bonds": 0}, "structure_from_the_learned_potentials": {"cell_angstrom": [10.5, 10.5, 28.0], "elements": "O Si Si Si O O O Si O O O Si Si O Si O Si Si Si O Si O O Si O O O Si Si O O O O O Si O O Si O O Si O O O O Si O O Si O O O O Si O Si O O O Si Si O O Si O O O O O O O O Hf O O Hf O O O O Hf O O Hf Hf O Hf O O O Hf O Hf O O O O O Hf O Hf O O O Hf O O Hf O O Hf Hf O O Hf O O O O Hf Hf O O O O Hf O Hf O O Hf O O O Hf O O O Hf O Hf O O Hf O Li O Li Li Li Ca Li O O Li O Ca", "tags": "1110001111100100011011100101100111000101100000110010101100000111001000012121221112122112221111122121211122121111212222112211112222121122222211211111111111111", "positions_angstrom": [[5.564, 1.117, 13.09], [4.113, 3.867, 11.475], [6.45, 7.306, 9.341], [1.159, 3.825, 6.102], [6.919, 7.622, 6.118], [6.469, 1.469, 6.339], [8.316, 4.43, 12.149], [9.837, 4.099, 11.706], [10.429, 1.863, 15.296], [0.254, 8.924, 15.377], [1.398, 10.34, 10.856], [8.874, 3.632, 6.427], [10.361, 4.846, 8.603], [2.18, 7.134, 16.973], [3.841, 4.795, 5.906], [1.033, 4.197, 7.689], [7.846, 0.888, 7.017], [8.22, 1.226, 10.063], [4.283, 9.419, 10.163], [4.77, 3.497, 5.507], [9.625, 2.75, 14.204], [9.802, 0.933, 10.071], [9.908, 6.95, 13.937], [8.081, 8.376, 7.002], [1.217, 0.791, 8.339], [0.434, 5.142, 12.444], [1.856, 8.238, 7.52], [0.127, 5.513, 14.034], [0.47, 0.006, 9.537], [8.982, 2.022, 6.721], [10.392, 9.069, 8.971], [3.561, 5.06, 12.367], [5.541, 8.458, 10.067], [5.698, 3.619, 11.318], [2.26, 1.358, 7.236], [3.602, 4.779, 7.505], [3.718, 9.927, 8.729], [10.33, 8.532, 13.862], [2.317, 4.683, 5.314], [7.93, 2.78, 10.309], [4.2, 1.038, 12.247], [7.567, 8.204, 8.561], [1.594, 2.268, 6.087], [10.159, 4.002, 5.476], [4.715, 6.122, 5.584], [6.066, 3.047, 6.39], [10.284, 4.234, 10.125], [3.2, 8.586, 11.109], [0.318, 7.854, 7.995], [0.245, 6.421, 8.769], [1.2, 8.556, 12.884], [8.157, 9.908, 6.46], [7.53, 0.657, 11.416], [4.162, 3.597, 8.447], [9.21, 9.548, 13.429], [6.31, 7.403, 15.173], [7.372, 3.883, 5.866], [3.384, 2.216, 8.048], [7.768, 0.681, 8.602], [3.17, 9.232, 7.353], [5.41, 7.195, 6.594], [3.702, 4.044, 9.908], [6.987, 6.273, 10.388], [2.158, 9.5, 11.996], [5.585, 6.609, 8.109], [2.811, 0.039, 6.46], [4.581, 0.352, 10.833], [9.612, 7.793, 6.874], [8.996, 4.578, 7.75], [4.389, 8.449, 6.662], [5.712, 3.369, 7.962], [1.431, 5.494, 14.987], [4.306, 0.082, 22.258], [9.552, 9.043, 18.288], [5.778, 0.083, 20.873], [2.907, 0.031, 18.625], [3.014, 8.839, 22.63], [8.299, 7.081, 20.679], [7.476, 0.269, 16.784], [10.216, 3.913, 17.688], [1.092, 5.287, 17.107], [8.302, 3.582, 20.68], [1.828, 8.728, 19.069], [4.306, 3.582, 22.261], [6.89, 5.335, 21.164], [4.53, 1.009, 18.198], [0.791, 2.054, 17.165], [5.774, 7.083, 20.871], [0.207, 1.832, 22.681], [0.207, 8.834, 22.683], [7.074, 2.581, 12.289], [7.514, 5.354, 18.817], [8.47, 3.385, 18.534], [7.199, 1.852, 19.093], [9.654, 1.6, 18.31], [3.053, 0.083, 20.672], [5.454, 8.831, 22.686], [4.216, 8.885, 18.1], [9.558, 3.582, 22.261], [5.262, 6.16, 15.49], [1.64, 5.337, 21.159], [5.059, 0.877, 15.673], [8.103, 2.1, 14.213], [1.965, 5.454, 18.949], [1.644, 1.834, 21.157], [0.522, 7.086, 20.868], [7.249, 7.041, 16.64], [6.894, 1.832, 21.166], [4.96, 3.649, 16.482], [10.084, 6.724, 17.51], [5.584, 10.105, 17.078], [8.328, 7.293, 18.387], [5.778, 3.583, 20.874], [5.565, 8.804, 15.524], [1.642, 8.835, 21.156], [0.527, 0.084, 20.867], [0.205, 5.334, 22.683], [5.452, 5.334, 22.687], [9.661, 4.332, 14.645], [6.286, 2.423, 15.447], [9.556, 7.083, 22.26], [8.304, 0.076, 20.68], [7.456, 3.577, 16.819], [4.716, 5.653, 18.405], [7.062, 8.899, 18.933], [8.325, 0.141, 18.582], [3.051, 3.585, 20.676], [9.561, 0.08, 22.26], [8.265, 5.335, 22.634], [8.267, 1.835, 22.635], [0.72, 8.573, 17.22], [3.011, 5.339, 22.63], [1.91, 1.819, 19.001], [5.916, 3.559, 13.952], [6.892, 8.833, 21.164], [3.047, 7.092, 20.674], [0.526, 3.585, 20.868], [3.015, 1.836, 22.629], [4.303, 7.085, 22.259], [5.455, 1.832, 22.686], [3.342, 7.093, 18.612], [1.518, 0.062, 17.124], [8.265, 8.832, 22.637], [6.102, 5.197, 17.073], [3.115, 10.472, 12.936], [7.265, 6.144, 12.31], [10.11, 2.706, 12.613], [2.129, 6.069, 11.819], [8.976, 0.194, 14.931], [7.706, 9.548, 12.436], [3.703, 3.323, 18.461], [4.945, 10.143, 14.284], [6.951, 7.381, 13.75], [2.112, 3.516, 16.781], [7.067, 4.44, 10.082], [3.469, 2.468, 12.08], [3.827, 4.633, 14.573]]}, "structure_after_r2SCAN": {"cell_angstrom": [10.5, 10.5, 28.0], "elements": "O Si Si Si O O O Si O O O Si Si O Si O Si Si Si O Si O O Si O O O Si Si O O O O O Si O O Si O O Si O O O O Si O O Si O O O O Si O Si O O O Si Si O O Si O O O O O O O O Hf O O Hf O O O O Hf O O Hf Hf O Hf O O O Hf O Hf O O O O O Hf O Hf O O O Hf O O Hf O O Hf Hf O O Hf O O O O Hf Hf O O O O Hf O Hf O O Hf O O O Hf O O O Hf O Hf O O Hf O Li O Li Li Li Ca Li O O Li O Ca", "tags": "1110001111100100011011100101100111000101100000110010101100000111001000012121221112122112221111122121211122121111212222112211112222121122222211211111111111111", "positions_angstrom": [[5.631, 1.272, 12.976], [4.201, 3.914, 11.447], [6.469, 7.288, 9.324], [1.159, 3.825, 6.102], [6.919, 7.622, 6.118], [6.469, 1.469, 6.339], [8.496, 4.476, 12.148], [10.029, 4.281, 11.694], [10.858, 2.169, 15.209], [0.528, 9.306, 15.297], [1.444, 10.353, 10.826], [8.874, 3.632, 6.427], [10.361, 4.846, 8.603], [2.712, 7.56, 16.772], [3.841, 4.795, 5.906], [1.033, 4.197, 7.689], [7.846, 0.888, 7.017], [8.255, 1.24, 10.046], [4.345, 9.429, 10.132], [4.77, 3.497, 5.507], [9.976, 2.991, 14.122], [9.831, 0.944, 10.063], [10.059, 7.192, 14.077], [8.081, 8.376, 7.002], [1.217, 0.791, 8.339], [0.536, 5.48, 12.342], [1.856, 8.238, 7.52], [0.347, 5.796, 13.959], [0.483, 0.004, 9.528], [8.982, 2.022, 6.721], [10.392, 9.069, 8.971], [3.723, 5.114, 12.38], [5.576, 8.438, 10.066], [5.783, 3.659, 11.312], [2.26, 1.358, 7.236], [3.602, 4.779, 7.505], [3.718, 9.927, 8.729], [10.507, 8.751, 13.855], [2.317, 4.683, 5.314], [7.969, 2.805, 10.258], [4.278, 1.11, 12.151], [7.567, 8.204, 8.561], [1.594, 2.268, 6.087], [10.159, 4.002, 5.476], [4.715, 6.122, 5.584], [6.066, 3.047, 6.39], [10.375, 4.257, 10.112], [3.274, 8.614, 11.106], [0.318, 7.854, 7.995], [0.245, 6.421, 8.769], [1.338, 8.623, 12.873], [8.157, 9.908, 6.46], [7.623, 0.696, 11.437], [4.162, 3.597, 8.447], [9.397, 9.759, 13.396], [6.781, 7.732, 14.974], [7.372, 3.883, 5.866], [3.384, 2.216, 8.048], [7.768, 0.681, 8.602], [3.17, 9.232, 7.353], [5.41, 7.195, 6.594], [3.765, 4.118, 9.898], [7.032, 6.226, 10.329], [2.258, 9.572, 11.96], [5.585, 6.609, 8.109], [2.811, 0.039, 6.46], [4.661, 0.372, 10.769], [9.612, 7.793, 6.874], [8.996, 4.578, 7.75], [4.389, 8.449, 6.662], [5.712, 3.369, 7.962], [1.716, 5.843, 14.822], [4.909, 0.536, 22.081], [10.101, 9.472, 18.134], [6.381, 0.537, 20.696], [3.487, 0.463, 18.446], [3.616, 9.293, 22.453], [8.902, 7.535, 20.501], [8.013, 0.746, 16.625], [10.817, 4.322, 17.534], [1.617, 5.719, 16.913], [8.905, 4.036, 20.503], [2.388, 9.169, 18.898], [4.909, 4.036, 22.083], [7.493, 5.789, 20.987], [5.155, 1.369, 18.094], [1.36, 2.465, 16.961], [6.376, 7.537, 20.694], [0.81, 2.286, 22.504], [0.81, 9.287, 22.506], [7.201, 2.645, 12.243], [8.083, 5.804, 18.665], [9.071, 3.826, 18.372], [7.796, 2.304, 18.93], [10.244, 2.028, 18.143], [3.656, 0.537, 20.495], [6.057, 9.285, 22.509], [4.759, 9.273, 17.959], [10.161, 4.036, 22.084], [5.798, 6.45, 15.324], [2.243, 5.79, 20.982], [5.561, 1.178, 15.612], [8.482, 2.291, 14.148], [2.529, 5.877, 18.775], [2.246, 2.288, 20.98], [1.125, 7.539, 20.691], [7.794, 7.436, 16.422], [7.496, 2.286, 20.989], [5.532, 4.011, 16.489], [10.63, 7.141, 17.381], [6.168, 10.401, 16.97], [8.874, 7.727, 18.174], [6.381, 4.037, 20.696], [6.063, 9.125, 15.398], [2.245, 9.289, 20.979], [1.13, 0.538, 20.69], [0.808, 5.788, 22.506], [6.054, 5.788, 22.509], [9.963, 4.568, 14.577], [6.804, 2.714, 15.504], [10.159, 7.537, 22.083], [8.907, 0.53, 20.503], [8.045, 4.009, 16.692], [5.286, 6.116, 18.255], [7.598, 9.364, 18.717], [8.904, 0.596, 18.403], [3.654, 4.039, 20.499], [10.164, 0.534, 22.082], [8.868, 5.789, 22.457], [8.87, 2.289, 22.458], [1.261, 9.014, 17.051], [3.614, 5.792, 22.453], [2.488, 2.249, 18.813], [6.251, 3.664, 13.947], [7.495, 9.287, 20.986], [3.65, 7.546, 20.497], [1.129, 4.039, 20.691], [3.618, 2.289, 22.452], [4.906, 7.538, 22.082], [6.058, 2.286, 22.509], [3.872, 7.504, 18.428], [2.105, 0.473, 16.922], [8.868, 9.286, 22.459], [6.666, 5.593, 16.942], [3.205, 10.564, 12.88], [7.464, 6.228, 12.166], [10.512, 2.952, 12.572], [2.383, 6.238, 11.777], [9.324, 0.477, 14.816], [7.855, 9.5, 12.449], [4.222, 3.776, 18.311], [5.234, 10.453, 14.262], [7.287, 7.715, 13.491], [2.683, 3.946, 16.542], [7.032, 4.401, 9.886], [3.512, 2.519, 11.974], [4.265, 4.82, 14.54]]}, "run_times": ["melt and quench of 2 cells with the learned potential PET-MAD, 64 runs (157 atoms): 1,968 to 5,883 s each on 4 vCPUs (AMD EPYC, Intel Xeon).", "r²SCAN relaxation, 127 runs (157 atoms): 94 to 970 s each on 16 vCPUs (AMD EPYC, Intel Xeon).", "HSE06 single point, 4 runs (157 atoms): 369 to 795 s each on 16 vCPUs (AMD EPYC, Intel Xeon)."]}